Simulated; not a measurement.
{"formula": "K3Nb3Si2O13", "space_group": "P-62c", "property": "orbital make-up of the electronic states", "method": {"name": "r²SCAN, with Löwdin's projections of the states", "program": "our DFT code", "known_error": "In our tests on 61 crystals, our DFT code and VASP agreed within 0.05 eV on a centre and 1 point on a share nine times in ten, but another choice of orbitals often changes a share by 10 to 60% of itself, and typically moves a centre by 0.1 eV, or by 0.3 for an early metal's d and 0.7 for a metal's p."}, "notes": ["Our DFT code projects the states on free atoms' orbitals, made orthogonal by Löwdin's method, and our own script averages over energy, so counts and shares are approximate.", "A shell's centre is the mean energy of the middle 80% of its filled states, over all its element's atoms, and its marks are the means around their 10% and 90% points. Its count includes its share of the bonds, so a formally empty shell has one too.", "What a shell has below the lowest energy that is counted, as in the 2s bands of N, O and F, is left out, so its count can be short.", "Energies are from the valence-band top, and states are counted down to −12 eV, or −17 for K 3p. A shell may have gaps between its marks, so its centre is a mean and needn't be a level. Weight in a distant band can pull a mark far out, and the centre too.", "The shares of the highest filled and the lowest empty state are means over any states that are degenerate with them. Those within 0.3 eV can differ, since a flatter band nearby can outweigh that state.", "The rest of the states lies in shells that aren't named, such as most elements' outer s, or in no orbital, as between the atoms. Most metals' empty p shells aren't projected on, so their neighbours' counts and shares take in part of that weight.", "The remaining notes are on the crystal's structure and ground state.", "A real form can lie above another if it is made at high pressure or temperature. DFT can also misrank two forms, as r²SCAN puts rutile above anatase, and hcp Co above bcc.", "The gap in r²SCAN is typically 20 to 30% too narrow, by our tests."], "values": {"filled_shells": {"K 3p": {"electrons_per_atom": 6.0, "centre_eV": -11.57, "lower_mark_eV": -11.7, "upper_mark_eV": -11.5}, "Nb 4d": {"electrons_per_atom": 2.5, "centre_eV": -3.69, "lower_mark_eV": -5.5, "upper_mark_eV": -1.9}, "Si 3p": {"electrons_per_atom": 0.9, "centre_eV": -4.49, "lower_mark_eV": -7.0, "upper_mark_eV": -1.9}, "O 2p": {"electrons_per_atom": 5.0, "centre_eV": -2.46, "lower_mark_eV": -5.3, "upper_mark_eV": -0.6}}, "shares_within_0.3_eV_of_the_valence_band_top_percent": {"O 2p": 98, "Nb 4d": 1, "the rest": 1}, "shares_within_0.3_eV_of_the_conduction_band_bottom_percent": {"Nb 4d": 88, "O 2p": 10, "Si 3p": 1, "the rest": 2}, "shares_of_the_highest_filled_state_percent": {"O 2p": 98, "Nb 4d": 1, "the rest": 1}, "shares_of_the_lowest_empty_state_percent": {"Nb 4d": 90, "O 2p": 7, "Si 3p": 1, "the rest": 1}}, "structure": {"cell": {"a": 9.117, "c": 7.828}, "sites": [["K", "6h", 0.4143, 0.0284, 0.25], ["Nb", "6g", 0.7622, 0, 0], ["Si", "4f", "1/3", "2/3", 0.0427], ["O", "2c", "1/3", "2/3", 0.25], ["O", "6g", 0.1758, 0, 0], ["O", "6h", 0.0148, 0.7544, 0.25], ["O", "12i", 0.1809, 0.6937, 0.5221]], "relaxed_in": "r²SCAN", "starting_structure": "a measured one from the Crystallography Open Database"}, "ground_state": {"method": "r²SCAN", "program": "our DFT code", "energy_above_hull_meV_per_atom": 7, "magnetic_order": "none"}, "notes_on_the_results": {"notes": ["The highest energy at which K 3p holds most of the states is −11.44 eV, and the next band begins 3.10 eV above that.", "The remaining notes are on the crystal's structure and ground state.", "The crystal lies 7 meV per atom above another structure of this formula, one built by analogy with a form of K₃U₃Si₂O₁₃, in space group P31c."]}, "run_times": {"this_property": ["Our DFT code, r²SCAN single point with density of states (42 atoms, 4×4×4 k-mesh, 7×7×7 k-mesh for the density of states): 59 s on 16 vCPUs (AMD EPYC)."]}}